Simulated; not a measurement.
{"formula": "Na2Mg(PO4)F", "space_group": "Pbcn", "property": "orbital make-up of the electronic states", "method": {"name": "r²SCAN, with Löwdin's projections of the states", "program": "our DFT code", "known_error": "In our tests on 61 crystals, our DFT code and VASP agreed within 0.05 eV on a centre and 1 point on a share nine times in ten, but another choice of orbitals often changes a share by 10 to 60% of itself, and typically moves a centre by 0.1 eV, or by 0.3 for an early metal's d and 0.7 for a metal's p."}, "notes": ["Our DFT code projects the states on free atoms' orbitals, made orthogonal by Löwdin's method, and our own script averages over energy, so counts and shares are approximate.", "A shell's centre is the mean energy of the middle 80% of its filled states, over all its element's atoms, and its marks are the means around their 10% and 90% points. Its count includes its share of the bonds, so a formally empty shell has one too.", "What a shell has below the lowest energy that is counted, as in the 2s bands of N, O and F, is left out, so its count can be short.", "Energies are from the valence-band top, and states are counted down to −12 eV. A shell may have gaps between its marks, so its centre is a mean and needn't be a level. Weight in a distant band can pull a mark far out, and the centre too.", "The shares of the highest filled and the lowest empty state are means over any states that are degenerate with them. Those within 0.3 eV can differ, since a flatter band nearby can outweigh that state.", "The remaining notes are on the crystal's structure and ground state.", "The gap in r²SCAN is typically 20 to 30% too narrow, by our tests."], "caution": "Some of these results are doubtful; see the notes after them.", "structure": {"cell": {"a": 5.191, "b": 13.686, "c": 11.648}, "sites": [["Na", "8d", 0.2399, 0.2455, 0.1715], ["Na", "8d", 0.2447, 0.3772, 0.9185], ["Mg", "8d", 0.2209, 0.4865, 0.6765], ["P", "8d", 0.2064, 0.1179, 0.9123], ["O", "8d", 0.0871, 0.1018, 0.6076], ["O", "8d", 0.1473, 0.4639, 0.3476], ["O", "8d", 0.2113, 0.2819, 0.3682], ["O", "8d", 0.2362, 0.3909, 0.5418], ["F", "4c", 0, 0.0896, 0.25], ["F", "4c", 0, 0.6232, 0.25]], "relaxed_in": "r²SCAN", "starting_structure": "a measured one from the Crystallography Open Database"}, "values": {"filled_shells": {"P 3p": {"electrons_per_atom": 1.1, "centre_eV": -4.58, "lower_mark_eV": -5.4, "upper_mark_eV": -2.6}, "O 2p": {"electrons_per_atom": 5.2, "centre_eV": -2.32, "lower_mark_eV": -5.6, "upper_mark_eV": -0.3}, "F 2p": {"electrons_per_atom": 5.8, "centre_eV": -3.09, "lower_mark_eV": -4.3, "upper_mark_eV": -2.0}}, "shares_within_0.3_eV_of_the_valence_band_top_percent": {"O 2p": 98, "F 2p": 1, "the rest": 1}, "shares_within_0.3_eV_of_the_conduction_band_bottom_percent": {"O 2p": 2, "the rest": 98}, "shares_of_the_highest_filled_state_percent": {"O 2p": 98, "F 2p": 1, "the rest": 1}, "shares_of_the_lowest_empty_state_percent": {"the rest": 100}}, "ground_state": {"method": "r²SCAN", "program": "our DFT code", "energy_above_hull_meV_per_atom": 0, "magnetic_order": "none"}, "notes_on_the_results": {"notes": ["The rest of the states lies in shells that aren't named, such as most elements' outer s, or in no orbital, as between the atoms. At the conduction-band bottom it is so large that the named shells are a poor description. Most metals' empty p shells aren't projected on, so their neighbours' counts and shares take in part of that weight."]}, "run_times": {"this_property": ["Our DFT code, r²SCAN single point with density of states (72 atoms, 45 k-points, 220-point k-mesh for the density of states): 2.7 min on 16 vCPUs (Intel Xeon)."]}}